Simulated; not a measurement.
{"formula": "Rh2PtSn", "space_group": "P4/mmm", "property": "Bader charges", "method": {"name": "r²SCAN, with Bader's analysis of the density", "program": "our DFT code", "known_error": "In our tests on over 100 crystals, our DFT code's and VASP's mean charges of an element differed by 0.01 e in the median, and by about 0.3 e at most, in perchlorates, where our DFT code's match a calculation with all the electrons."}, "notes": ["A Bader charge is not an oxidation state: in a salt it's usually smaller, and in an alloy it also counts how the atoms share the space.", "Our own script averages the atoms' charges, and gives any maximum of the density on a bond between two like atoms of a non-metal or metalloid to those atoms.", "Electrons between the atoms, as in an electride, count as an atom's unless the density has a maximum there.", "The values leave out spin–orbit coupling."], "values": {"mean_charges_e": {"Rh": -0.21, "Pt": -0.61, "Sn": 1.03}, "mean_basin_volumes_Å3": {"Rh": 15.2, "Pt": 17.6, "Sn": 13.8}}, "structure": {"cell": {"a": 4.003, "c": 3.86}, "sites": [["Rh", "2e", 0, 0.5, 0.5], ["Pt", "1a", 0, 0, 0], ["Sn", "1c", 0.5, 0.5, 0]], "relaxed_in": "r²SCAN", "starting_structure": "a calculated one from the Alexandria database"}, "ground_state": {"method": "r²SCAN", "program": "our DFT code", "energy_above_hull_meV_per_atom": 6, "magnetic_order": "none"}, "run_times": {"this_property": ["Our DFT code, r²SCAN single point with Bader charges (4 atoms, 3,528 k-points): 20 s on 4 vCPUs (AMD EPYC)."]}}